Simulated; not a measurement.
{"formula": "Mg3Cd", "space_group": "P6_3/mmc", "property": "the elastic constants, and the bulk, shear and Young's moduli, in a hybrid", "method": {"name": "small strains in a hybrid, starting from the crystal as relaxed in PBE0", "program": "dft", "run_in": "PBE0", "as_run": ["The DFT code strained the relaxed crystal in PBE0. Its stresses are corrected for a coarse k-mesh by runs of r²SCAN. r²SCAN has next to no gap there, so that correction is rough. With unscreened exchange a metal's shear constants may be further off."], "in_general": "The crystal is strained slightly along each independent direction, in the hybrid that relaxed it and its own magnetic order. Each cell's atoms are relaxed on a coarse k-mesh, and r²SCAN's change of stress on a fine one corrects for that, except in a magnetic or correlated insulator, or where a strain nearly closes r²SCAN's gap. The moduli are Hill's means at 0 K. The DFT code relaxes the crystal and each strained cell's atoms, and gives the stresses. Our own scripts combine them and fit the constants.", "caveats": ["Those differ slightly, which adds to the error of any difference between the runs, and can by itself fail a check."]}, "caution": "Some of these results are doubtful; see the notes after them.", "structure": {"cell": {"a": 6.306, "c": 5.071}, "sites": [["Mg", "6h", 0.8321, 0.6642, 0.25], ["Cd", "2c", "1/3", "2/3", 0.25]], "relaxed_in": "PBE0", "starting_structure": "a calculated one from the Materials Project"}, "values": {"bulk_modulus_in_GPa": 43, "shear_modulus_in_GPa": 23, "Young's_modulus_in_GPa": 58}, "notes_on_the_results": {"notes": ["The DFT code strained the relaxed crystal in PBE0. Its stresses are corrected for a coarse k-mesh by runs of r²SCAN. r²SCAN has next to no gap there, so that correction is rough. With unscreened exchange a metal's shear constants may be further off.", "Elastic constants in GPa (atoms relaxed under strains of about 2%, x along a and y in the plane of a and b): C₁₁ = 74.2, C₁₂ = 27.8, C₁₃ = 29.2, C₃₃ = 62.9, C₄₄ = 25.4.", "A polycrystal, by Hill's mean: bulk modulus 42.5 GPa, shear modulus 23.0 GPa, Young's modulus 58.4 GPa, Poisson's ratio 0.27.", "With 150 k-points on the coarse mesh in place of 80, the bulk and shear moduli are 42.5 and 17.5 GPa, and single strains' stiffnesses move by up to 40%.", "Held at the hybrid's lattice and not its own, and with its atoms relaxed, r²SCAN gives a bulk modulus of 41.7 GPa and a shear modulus of 23.5 GPa."], "on_the_method": {"caveats": ["With 150 k-points on the coarse mesh in place of 80, the bulk and shear moduli are 42.5 and 17.5 GPa, and single strains' stiffnesses move by up to 40%."]}}, "run_times": {"this_calculation": ["r²SCAN relaxation in a fixed cell for the elastic constants, 5 runs (8 atoms, 1,694 k-points): from 17 s (2 steps) to 99 s (4 steps) on 16 vCPUs, summing to 3.7 min.", "PBE0 relaxation in a fixed cell for the elastic constants, 4 runs (8 atoms, 80 k-points): from 64 s (2 steps) to 2.5 min (4 steps) on 16 vCPUs, summing to 7.3 min.", "r²SCAN single point for the elastic constants, 8 runs (8 atoms): from 5 s (80 k-points) to 9 s (150 k-points) on 4 vCPUs (AMD EPYC), summing to 51 s.", "r²SCAN single point for the elastic constants, 2 runs (8 atoms, 1,694 k-points): 13 to 15 s each on 4 vCPUs (AMD EPYC).", "r²SCAN single point for the elastic constants, 2 runs (8 atoms, 1,694 k-points): 12 s each on 16 vCPUs (AMD EPYC).", "PBE0 single point for the elastic constants, 4 runs (8 atoms, 150 k-points): 31 s to 1.9 min each on 16 vCPUs, summing to 5.3 min.", "Together these used 4.5 vCPU-hours."]}}